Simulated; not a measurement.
{"formula": "BiGaSe3", "space_group": "P2_1/m", "property": "spin–orbit splittings at the band edges", "method": {"name": "r²SCAN with spin–orbit coupling", "program": "dft", "known_error": "In our tests on 11 semiconductors with no atom heavier than tellurium, r²SCAN's split-off energies were typically 5% under the measured ones (in Carrier and Wei, arXiv:cond-mat/0403409), while its gaps are usually too narrow, and its spin splittings have had only one test against measurement (Sakano et al., arXiv:1205.3005)."}, "notes": ["The bands, and so the gap, were made self-consistent with spin–orbit coupling, with no atom moved.", "The crystal has an inversion, which with time reversal keeps every level twofold, so no band's spins are split.", "Coordinates of k are in the reciprocal axes of the conventional cell.", "The remaining notes are on the crystal's structure and ground state.", "The ground state's two gaps alone don't show whether spin–orbit coupling has inverted the bands.", "Without spin–orbit coupling, the gap in r²SCAN+rVV10 of a compound of Pb, Bi or Po can be far wider than the real one, as it is in PbTe and Bi₂Te₃.", "With spin–orbit coupling a gap in r²SCAN+rVV10 is usually too narrow, unless the bands are inverted, so it needn't be nearer the real one than the gap without."], "caution": "Some of these results are doubtful; see the notes after them.", "structure": {"cell": {"a": 7.664, "b": 3.89, "c": 10.045, "beta": 89.85}, "sites": [["Bi", "2e", 0.2114, 0.25, 0.0657], ["Ga", "2e", 0.4475, 0.25, 0.6215], ["Se", "2e", 0.01, 0.25, 0.8204], ["Se", "2e", 0.5048, 0.25, 0.8479], ["Se", "2e", 0.7086, 0.25, 0.4728]], "relaxed_in": "r²SCAN+rVV10", "starting_structure": "a calculated one from the Alexandria database"}, "values": {"r²SCAN_gap_without_the_coupling_eV": 0.73, "r²SCAN_gap_with_the_coupling_eV": 0.48, "valence_top_at": "near k = (0.5, 0.11, 0)", "conduction_bottom_at": "near k = (0, 0, 0.17)", "valence_spin_splitting_meV": 0, "valence_spin_splitting_coefficient_α_eV_Å": 0, "conduction_spin_splitting_meV": 0, "conduction_spin_splitting_coefficient_α_eV_Å": 0}, "ground_state": {"method": "r²SCAN+rVV10", "program": "dft", "energy_above_hull_meV_per_atom": 102, "magnetic_order": "none"}, "notes_on_the_results": {"notes": ["In so narrow a gap the coupling may have inverted the bands, which this calculation doesn't check.", "Without the coupling, neither edge is a threefold level that lies clear of the other bands, so no split-off energy is given.", "The remaining notes are on the crystal's structure and ground state.", "Another structure of this formula, one from Alexandria in space group Ama2, lies 67 meV per atom below the crystal."]}, "run_times": {"this_property": ["r²SCAN single point, 2 runs (10 atoms): 10 s (36 k-points) and 18 s (120 k-points) on 4 vCPUs (AMD EPYC).", "r²SCAN single point with band energies (10 atoms, 72 k-points, bands at 151 k-points): 11 s on 16 vCPUs (AMD EPYC).", "r²SCAN single point with band energies, 3 runs (10 atoms, 72 k-points): from 15 s (bands at 10 k-points) to 25 s (bands at 40 k-points) on 4 vCPUs (AMD EPYC), summing to 62 s.", "r²SCAN+SOC single point with band energies (10 atoms, 60 k-points, with a search for the band edges over many further k-points): 20 s on 16 vCPUs (AMD EPYC).", "Together these used 14 vCPU-minutes."]}}